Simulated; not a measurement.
{"formula": "CsTlTcCl6", "space_group": "P-31c", "property": "refractive index and optical absorption", "method": {"name": "r²SCAN+rVV10 by independent particles, moved to HSE06's gap, without excitons, local fields, phonons or spin–orbit coupling", "program": "dft", "known_error": "We have no test on magnets, and in our tests on 54 other crystals with direct gaps over 1.2 eV, it missed the refractive index measured below the gap by 3% on average."}, "notes": ["Spin–orbit coupling, which is left out, may change the gap and this spectrum.", "The onsets share the error of HSE06's gap. In our one test on a magnet of a 4d or 5d metal HSE06's gap was about 2 eV wider than the measured one, and in 44 magnetic insulators of 3d metals it missed by 0.7 eV on average.", "The remaining notes are on the crystal's structure and ground state.", "Without a U, the gap in r²SCAN+rVV10 of a compound with moments on an open d shell can be several times too narrow.", "r²SCAN+rVV10 can choose the wrong magnetic order, or give one to a crystal that really has none."], "caution": "Some of these results are doubtful; see the notes after them.", "structure": {"cell": {"a": 7.722, "c": 11.583}, "sites": [["Cs", "2b", 0, 0, 0], ["Tl", "2c", "1/3", "2/3", 0.25], ["Tc", "2d", "2/3", "1/3", 0.25], ["Cl", "12i", 0.0794, 0.4214, 0.6323]], "relaxed_in": "r²SCAN+rVV10", "starting_structure": "a calculated one from the Alexandria database"}, "values": {"refractive_index_at_long_wavelengths": 1.87, "electronic_permittivity": 3.51, "refractive_index_at_589_nm": 1.96, "refractive_index_at_589_nm_by_polarisation": {"across c": 2.0, "along c": 1.89}, "birefringence_at_long_wavelengths": 0.08, "birefringence_at_589_nm": 0.116, "abbe_number": 11, "onset_of_direct_absorption_at_1_per_μm_eV": 3.03, "onset_above_band_gap_eV": 0.06, "onset_of_direct_absorption_at_10_per_μm_eV": 3.1, "direct_absorption_at_589_nm_per_μm": 0, "efficiency_of_an_ideal_solar_cell_0.5_μm_thick_by_direct_absorption_percent": 3.6}, "ground_state": {"method": "r²SCAN+rVV10", "program": "dft", "energy_above_hull_meV_per_atom": 118, "magnetic_order": "antiferromagnetic"}, "notes_on_the_results": {"notes": ["Every transition is moved up by 1.00 eV, which makes the least direct gap 2.97 eV, as in HSE06. That is also its band gap.", "The transition across r²SCAN+rVV10's least direct gap is forbidden or nearly so: its Kane energy 2|p|²/m is under 0.01 eV. The first transition at that point whose mean Kane energy is 1 eV or more lies 2.58 eV higher.", "Some polarisation reaches 1 per μm at 3.02 eV, and at 3.13 eV all of them do, a spread of 0.11 eV. By axis, it is first reached at 3.03 eV across c and 3.06 eV along c.", "Up to 10 eV, the mean ε₂, smoothed by 0.1 eV, has 6 peaks, of which the lowest in energy and the most prominent are 1.5 at 3.2 eV, 2.7 at 4.7 eV, 6.9 at 6.9 eV and 6.5 at 7.5 eV.", "Sunlight (AM1.5G) offers 2.0 mA/cm² above the band gap of 2.97 eV, of which a film 500 nm thick on a mirror, with no reflection at its front, absorbs 1.5. With only the radiative loss of a perfect absorber with that gap, a film's efficiency would be 3.6%.", "In a magnet one shift for all transitions is crude, and those within an ion's own shell, which colour many such crystals, are missing. Its magnetic order, with its orbitals, has less symmetry than the given structure, and so adds to any difference between polarisations. Domains, or warmth, would average that part out. With Tl, spin–orbit coupling could lower the edge by anything from almost nothing to about 1.2 eV, and no value from this spectrum is corrected for that. If p, d or f levels of Tl form a band edge, spin–orbit coupling mixes them, which can brighten a weak or forbidden transition, though not one that parity forbids, and can shrink the spread between polarisations.", "The order of its spins splits polarisations that the given structure makes alike, so the spread of the onsets is unsure, and the birefringence may owe something to that order."]}, "run_times": {"this_property": ["HSE06 single point with band energies (36 atoms, 4 k-points, bands at 7 k-points, spin-polarised): 3.9 min on 32 vCPUs (Intel Xeon).", "r²SCAN+rVV10 single point with independent-particle optics (36 atoms, 48 k-points, 383 bands, k·p interpolation between the k-points, spin-polarised): 8.4 min on 16 vCPUs (Intel Xeon).", "r²SCAN+rVV10 single point with independent-particle optics (36 atoms, 48 k-points, 1 k-point for the optics, 90 empty bands, spin-polarised): 3.0 min on 16 vCPUs (Intel Xeon).", "Together these used 5.1 vCPU-hours."]}}